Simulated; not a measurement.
{"formula": "Au3Zn2Al2", "space_group": "C2/m", "property": "relaxed structure and formation energy", "method": {"name": "r²SCAN", "program": "our DFT code", "known_error": "On alloys and other crystals with few anions or none in our tests, it missed measured formation enthalpies by 0.05 eV per atom and volumes by 1.5% on average. Its competing phases and elements may have used any of our builds. Put on one zero, their energies agreed within 0.13 meV per atom in nine of ten, but about one magnetic run in fifty ended in another state."}, "notes": ["A learned potential took the relaxation's first steps, and DFT finished it. No distortion of lower symmetry was looked for, except any that an order of spins or orbitals brings, so the crystal may be unstable against one.", "The values with spin–orbit coupling rest on a further run, with no atom moved. All the others leave it out. In our tests on six compounds, our DFT code and VASP differed by 0.01 eV per atom on average in the coupling's effect on the formation energy.", "The hull is built from a list of measured and predicted phases of these elements, in the same method. Most of those were relaxed by a learned potential and then loosely by DFT, which in a few left the potential's cell as it was.", "In our tests the cohesive energies of 22 transition metals missed by 0.4 eV per atom on average, and a compound carries its elements' errors in proportion.", "The states at the Fermi level are averaged over about 0.1 eV.", "A label such as Au1 counts that element's sites, in the structure's order.", "The formation energy is relative to fcc Au, hcp Zn and fcc Al.", "Our list of phases has no other structure of this formula, so none was compared."], "values": {"formation_energy_eV_per_atom": -0.307, "energy_above_hull_meV_per_atom": 34, "cohesive_energy_eV_per_atom": 3.22, "band_gap_eV": 0.0, "states_at_fermi_level_per_eV_per_atom": 0.29, "unenhanced_sommerfeld_coefficient_mJ_per_K2_per_mol_of_atoms": 0.69, "density_g_per_cm3": 10.87, "volume_Å3_per_atom": 16.92, "magnetic_order": "none", "formation_energy_with_spin_orbit_eV_per_atom": -0.329, "band_gap_with_spin_orbit_eV": 0.0, "states_at_fermi_level_with_spin_orbit_per_eV_per_atom": 0.3, "dimensions_of_bonding": 3, "is_polar": false, "nearest_neighbours_Å": {"Au–Al": 2.51, "Au–Zn": 2.65}, "neighbours": {"Au1": "6 Zn (2 at 2.65 and 4 at 2.74 Å), 2 Al at 2.74 Å and 4 Au at 3.03 Å [cuboctahedron]", "Au2": "4 Al (1 at 2.51 and 3 at 2.63 Å), 4 Zn (1 at 2.68, 2 at 2.75 and 1 at 3.00 Å) and 2 Au at 3.03 Å", "Zn": "7 Au at 2.65 to 3.00 Å, 2 Al at 2.89 Å and 2 Zn at 2.99 Å", "Al": "5 Au (1 at 2.51, 3 at 2.63 and 1 at 2.74 Å), 2 Zn at 2.89 Å and 3 Al (1 at 2.99 and 2 at 3.17 Å)"}, "lowest_mixture_of_other_formulas": [{"formula": "Au2Zn2Al", "space_group": "P2_1/m", "share_of_atoms": 0.714, "formation_energy_eV_per_atom": -0.313, "structure_is_from": "our own calculations"}, {"formula": "Au7Al4", "space_group": "P2_1/m", "share_of_atoms": 0.157, "formation_energy_eV_per_atom": -0.349, "structure_is_from": "our own calculations"}, {"formula": "AuAl2", "space_group": "Fm-3m", "share_of_atoms": 0.129, "formation_energy_eV_per_atom": -0.483, "structure_is_from": "the Materials Project"}], "energy_above_that_mixture_meV_per_atom": 34}, "structure": {"cell": {"a": 7.953, "b": 4.141, "c": 7.937, "beta": 115.02}, "sites": [["Au", "2a", 0, 0, 0], ["Au", "4i", 0.262, 0, 0.724], ["Zn", "4i", 0.3664, 0, 0.1343], ["Al", "4i", 0.0976, 0, 0.3751]], "relaxed_in": "r²SCAN", "before_relaxation": {"source": "a calculated one from the Alexandria database", "space_group": "C2/m", "cell": {"a": 7.817, "b": 4.29, "c": 7.864, "beta": 111.6}, "sites": [["Au", "2a", 0, 0, 0], ["Au", "4i", 0.2527, 0, 0.7206], ["Zn", "4i", 0.372, 0, 0.1366], ["Al", "4i", 0.1081, 0, 0.3744]]}}, "notes_on_the_results": {"notes": ["No lower state came from starting with parallel spins."]}, "run_times": {"relaxation_and_ground_state": ["The learned potential PET-MAD, first guess at the structure, which DFT may not use (7 atoms): 14 s on 4 vCPUs (AMD EPYC).", "Our DFT code, r²SCAN single point, 5 runs (7 atoms): from 9 s (81 k-points, spin-polarised) to 23 s (720 k-points) on 4 vCPUs (AMD EPYC), summing to 72 s.", "Our DFT code, r²SCAN relaxation, 2 runs (7 atoms): 17 s (288 k-points, 15 steps) and 22 s (720 k-points, 9 steps) on 16 vCPUs (AMD EPYC).", "Our DFT code, r²SCAN single point with band energies (7 atoms, 400 k-points, bands at 548 k-points): 9 s on 16 vCPUs (AMD EPYC).", "Our DFT code, r²SCAN single point with density of states (7 atoms, 192 k-points, 1,536-point k-mesh for the density of states): 8 s on 16 vCPUs (AMD EPYC).", "Our DFT code, r²SCAN+SOC single point with density of states (7 atoms, 192 k-points, 1,536-point k-mesh for the density of states): 31 s on 16 vCPUs (AMD EPYC).", "Together these used 29 vCPU-minutes."]}}